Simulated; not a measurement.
{"formula": "TiNi6Zn", "space_group": "P4/mmm", "property": "orbital make-up of the electronic states", "method": {"name": "r²SCAN, with Löwdin's projections of the states", "program": "our DFT code", "known_error": "In our tests on 61 crystals, our DFT code and VASP agreed within 0.05 eV on a centre and 1 point on a share nine times in ten, but another choice of orbitals often changes a share by 10 to 60% of itself, and typically moves a centre by 0.1 eV, or by 0.3 for an early metal's d and 0.7 for a metal's p."}, "notes": ["Our DFT code projects the states on free atoms' orbitals, made orthogonal by Löwdin's method, and our own script averages over energy, so counts and shares are approximate.", "A shell's centre is the mean energy of the middle 80% of its filled states, over all its element's atoms, and its marks are the means around their 10% and 90% points. Its count includes its share of the bonds, so a formally empty shell has one too.", "In our tests against measurement (in arXiv:1505.05245 and arXiv:2007.11150), r²SCAN put the d states of Zn and Cd 1.6 to 3.2 eV too high.", "Energies are from the Fermi level, and states are counted down to −12 eV, or −17 for Ti 3d and Zn 3d. A shell may have gaps between its marks, so its centre is a mean and needn't be a level. Weight in a distant band can pull a mark far out, and the centre too.", "Densities of states are of both spins, and are converged to about 5%, except beside narrow peaks and in dips. Those at the Fermi level are averaged over about 0.1 eV, so beside a steep edge they take in its tail.", "The rest of the states lies in shells that aren't named, such as most elements' outer s, or in no orbital, as between the atoms. Most metals' empty p shells aren't projected on, so their neighbours' counts and shares take in part of that weight."], "caution": "The crystal's structure or ground state is in some doubt; see the notes after the results.", "structure": {"cell": {"a": 5.038, "c": 3.528}, "sites": [["Ti", "1a", 0, 0, 0], ["Ni", "2f", 0, 0.5, 0], ["Ni", "4k", 0.2502, 0.2502, 0.5], ["Zn", "1c", 0.5, 0.5, 0]], "relaxed_in": "r²SCAN", "starting_structure": "a calculated one from the Alexandria database"}, "values": {"filled_shells": {"Ti 3d": {"electrons_per_atom": 3.0, "centre_eV": -2.74, "lower_mark_eV": -4.5, "upper_mark_eV": -0.8}, "Ni 3d": {"electrons_per_atom": 8.9, "centre_eV": -2.04, "lower_mark_eV": -3.7, "upper_mark_eV": -0.7}, "Zn 3d": {"electrons_per_atom": 10.0, "centre_eV": -7.27, "lower_mark_eV": -7.4, "upper_mark_eV": -6.5}}, "states_at_the_fermi_level_per_eV_per_atom": 0.69, "mean_states_per_eV_per_atom_in_ranges_from_the_fermi_level": {"−1.5 to 0 eV": 1.8, "−0.3 to 0 eV": 0.58, "0 to 0.3 eV": 0.62, "0 to 1.5 eV": 0.61}, "shares_at_the_fermi_level_percent": {"Ni 3d": 86, "Ti 3d": 4, "the rest": 10}, "states_at_the_fermi_level_per_eV_per_atom_of_its_element": {"Ti 3d": 0.21, "Ni 3d": 0.8, "Zn 3d": 0.011}}, "ground_state": {"method": "r²SCAN", "program": "our DFT code", "energy_above_hull_meV_per_atom": 5, "magnetic_order": "ferrimagnetic"}, "notes_on_the_results": {"notes": ["Within 1.5 eV of the Fermi level the density of states, per eV and atom and averaged over about 0.1 eV, is highest (2.76) at −1.35 eV. Within 1.5 eV of the Fermi level it is lowest (0.19) at +0.55 eV.", "The remaining notes are on the crystal's structure and ground state.", "DFT often gives a metal weak moments that the real one lacks, so this one's may not be real."]}, "run_times": {"this_property": ["Our DFT code, r²SCAN single point with density of states (8 atoms, 490 k-points, 3,211-point k-mesh for the density of states, spin-polarised): 27 s on 16 vCPUs (AMD EPYC)."]}}